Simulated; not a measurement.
{"title": "The residual resistivity of TiSi2 (C49) with vacancies on sites of Si, 6.1 for each 100 of all its sites, which is 9% of its Si sites", "composition, at.%": {"Ti": 35.5, "Si": 64.5}, "the perfect crystal": "TiSi2 (C49), Cmcm (63)", "series": ["The residual resistivity of TiSi2 (C49) with vacancies on sites of Si", "The residual resistivity of TiSi2 (C49) with defects, about 6 for each 100 of all the crystal's sites", "The residual resistivity of silicides with vacancies on sites of Si, about 6 for each 100 of all the crystal's sites"], "method": "The Kubo–Greenwood formula, summed by our own script on the levels and velocities of plane-wave PAW DFT in VASP 6.6.1, in r²SCAN, PBEsol and LDA, all on structures that PBEsol relaxed at 400 eV on 2×2×2 k-points. Each method has one self-consistent run on each cell, on 8 other inequivalent k-points, at 400 eV, with a Gaussian smearing of 0.1 eV and the PBE PAW datasets Si and Ti_pv. The runs have no spin, and no moments were tried. A periodic cell conducts perfectly by itself, so each one's conductivity, as a mean over directions, was summed with an added scattering rate η of 0.1 to 0.5 eV (a Lorentzian's half width), and fitted to 1/(ρ + aη) + cη. The result is the cells' mean ρ, and the extrapolation is our own. The atoms are at rest, so it leaves out phonons, as well as grain boundaries, surfaces, spin–orbit coupling and localisation beyond the cell.", "structures found by": "Three supercells of different shapes each had 66 Ti and 132 Si sites. In each, 12 random Si atoms were taken out. Each cell was shaken and relaxed on the learned potential PET-MAD, and PBEsol then relaxed its atoms and its cell. The disorder is frozen in, and wasn't annealed. We didn't calculate whether the crystal would hold so much, or would hold it in this form, so a real film may instead have other defects, clusters or a second phase.", "our tests": "We compared about 680 of our results with about 3 defects for each 100 sites, in PBEsol, with the dilute limit by another method and program, which they needn't match exactly. In hosts with ample carriers, about 530 defects with no spin gave a median of 0.99 times that limit, with four fifths between 0.78 and 1.22 times, and all between 0.3 and 2.5. Another 70 weak scatterers, whose limit is under 5 µΩ·cm, gave 0.8 to 2.3 times, and 34 that were run with spin 0.2 to 1.9. In semimetals and other hosts with few carriers, 46 gave 0.1 to 3.3 times. That leaves out the cases that we call unresolved and ten whose guests lay in another place, and no larger amount was compared. The functionals share these errors, so their spread is no bound on them.", "lab check": "This method narrowly passed its lab check on crystals. r²SCAN (or PBEsol, for three with moments) was off by a factor of 1.32 on average, where our limit for passing is 1.35, against the measured residual resistivities of 21 crystals with 2 to 26% of vacancies or solutes. It gave 0.6 to 1.3 times the measured value, but 3.5 times for one nitride whose perfect crystal is unstable. It put in the right order all ten pairs that differ only in amount, and whose measured values differ by over 20%. None had interstitials or exchanged atoms, and none was of NiAl, TiN, Ru, Mo, Rh or Ir.", "results": {"r²SCAN": {"the residual resistivity, in µΩ·cm": 183, "the same from each cell alone, µΩ·cm": [169, 187, 192], "the same from η of 0.2 to 0.6 eV, µΩ·cm": 184, "the same for the perfect crystal, which should give zero, µΩ·cm": 7.4, "states at the Fermi level, per eV and atom": 0.37, "the perfect crystal's states there": 0.24}, "PBEsol": {"the residual resistivity, in µΩ·cm": 179, "the same from each cell alone, µΩ·cm": [165, 185, 187], "the same from η of 0.2 to 0.6 eV, µΩ·cm": 181, "the same for the perfect crystal, which should give zero, µΩ·cm": 8.8, "states at the Fermi level, per eV and atom": 0.4, "the perfect crystal's states there": 0.26}, "LDA": {"the residual resistivity, in µΩ·cm": 180, "the same from each cell alone, µΩ·cm": [165, 187, 187], "the same from η of 0.2 to 0.6 eV, µΩ·cm": 182, "the same for the perfect crystal, which should give zero, µΩ·cm": 9.2, "states at the Fermi level, per eV and atom": 0.41, "the perfect crystal's states there": 0.26}}, "the methods' range, as % of their mean": 2, "the resistivity over the number of defects for each 100 of all the sites, µΩ·cm": {"r²SCAN": 30, "PBEsol": 30, "LDA": 30}, "each element's rough share of the states at the Fermi level within the atoms' spheres, in r²SCAN, %": {"Ti": 87, "Si": 13}, "the relaxed cells, in PBEsol": {"density, g/cm³": 3.99, "the perfect crystal's density, g/cm³": 4.13, "swelling over the perfect crystal with as many sites, % by volume (unsure by 0.5 points or more)": -1.5, "the largest principal strain of any cell against the perfect crystal, at equal volumes, % (unsure by up to 2 points)": 0.6, "rms move of the atoms from their sites, Å": 0.08, "shortest and typical distance from an atom of the first element to the nearest of the second, Å": {"Ti–Ti": [3.1, 3.19], "Ti–Si": [2.48, 2.53], "Si–Si": [2.33, 2.44]}}, "the first cell": {"vectors, Å": [[1.758, -6.634, -10.568], [14.06, -0.002, 3.523], [0.0, -13.285, 7.056]], "atoms, Å": [["Si", 3.53, -7.4, -7.92], ["Si", 3.55, -19.05, -2.63], ["Si", 3.57, -16.56, -0.93], ["Si", 1.77, -3.31, 0.88], ["Si", 3.5, -7.39, -4.38], ["Si", 3.51, -5.79, -6.16], ["Si", 3.45, -3.29, -4.31], ["Si", 3.51, -9.97, -6.16], ["Si", 3.55, -7.4, -0.89], ["Si", 3.46, -5.72, -2.64], ["Si", 3.43, -3.29, -0.96], ["Si", 3.51, -9.96, -2.61], ["Si", 3.51, -7.46, 2.63], ["Si", 3.51, -5.82, 0.89], ["Si", 5.32, -9.94, -7.88], ["Si", 3.56, -9.97, 0.89], ["Si", 5.26, -14.18, -4.37], ["Si", 5.26, -12.51, -6.15], ["Si", 5.29, -9.95, -4.4], ["Si", 3.54, -9.97, 4.42], ["Si", 5.22, -14.15, -0.89], ["Si", 5.27, -12.5, -2.63], ["Si", 5.35, -9.9, -0.91], ["Si", 5.34, -14.05, 2.66], ["Si", 5.28, -12.48, 0.87], ["Si", 5.35, -9.93, 2.7], ["Si", 5.24, -16.61, 0.93], ["Si", 5.27, -14.01, 6.19], ["Si", 5.31, -12.37, 4.4], ["Si", 5.29, -9.94, 6.16], ["Si", 5.31, -3.32, -2.6], ["Si", 7.02, -7.39, -7.94], ["Si", 6.98, -18.98, -2.63], ["Si", 6.95, -16.58, -0.92], ["Si", 5.26, -3.34, 0.84], ["Si", 7.07, -7.52, -4.38], ["Si", 7.04, -5.85, -6.14], ["Si", 7.06, -16.55, 2.66], ["Si", 7.14, -9.98, -6.12], ["Si", 7.05, -6.06, -2.51], ["Si", 7.1, -3.33, -0.81], ["Si", 7.1, -9.96, -2.69], ["Si", 7.07, -7.44, 2.67], ["Si", 7.05, -6.0, 0.77], ["Si", 7.07, -3.33, 2.58], ["Si", 7.05, -9.95, 0.89], ["Si", 8.79, -14.14, -4.41], ["Si", 7.02, -5.78, 4.45], ["Si", 8.79, -14.05, -0.87], ["Si", 8.8, -12.41, -2.68], ["Si", 8.78, -9.92, -0.89], ["Si", 8.77, -16.6, -2.65], ["Si", 8.83, -12.64, 0.99], ["Si", 8.79, -9.94, 2.73], ["Si", 8.76, -16.59, 0.87], ["Si", 8.78, -14.15, 6.17], ["Si", 8.76, -12.63, 4.32], ["Si", 8.74, -9.94, 6.11], ["Si", 8.79, -3.3, -2.64], ["Si", 8.84, -0.88, 2.62], ["Si", 8.78, -12.51, 7.94], ["Si", 10.58, -16.57, -0.9], ["Si", 10.5, -7.57, -4.4], ["Si", 10.52, -5.89, -6.15], ["Si", 10.53, -16.57, 2.65], ["Si", 10.48, -9.98, -6.14], ["Si", 10.52, -7.41, -0.86], ["Si", 10.56, -5.86, -2.67], ["Si", 10.49, -3.27, -0.82], ["Si", 10.48, -9.98, -2.71], ["Si", 10.54, -5.98, 1.0], ["Si", 10.46, -3.29, 2.62], ["Si", 10.51, -9.97, 0.94], ["Si", 10.59, -7.51, 6.16], ["Si", 10.57, -6.05, 4.27], ["Si", 12.29, -9.95, -4.42], ["Si", 10.58, -9.96, 4.45], ["Si", 12.3, -13.86, -0.73], ["Si", 12.31, -12.49, -2.62], ["Si", 12.26, -9.98, -0.87], ["Si", 10.58, -9.98, 7.83], ["Si", 12.31, -13.9, 2.57], ["Si", 12.28, -9.92, 2.64], ["Si", 12.3, -16.6, 0.9], ["Si", 12.3, -14.06, 6.17], ["Si", 12.3, -12.4, 4.43], ["Si", 12.3, -16.6, 4.47], ["Si", 12.3, -12.55, 7.99], ["Si", 14.04, -16.6, -0.89], ["Si", 12.29, -3.27, 0.91], ["Si", 14.06, -7.42, -4.4], ["Si", 14.06, -6.05, -6.3], ["Si", 14.06, -16.57, 2.65], ["Si", 12.29, -3.29, 4.29], ["Si", 14.06, -7.39, -0.86], ["Si", 14.04, -5.8, -2.64], ["Si", 14.14, -3.27, -0.82], ["Si", 14.05, -9.97, -2.63], ["Si", 14.03, -7.41, 2.62], ["Si", 14.11, -5.72, 0.88], ["Si", 14.12, -3.25, 2.59], ["Si", 14.03, -9.99, 0.89], ["Si", 14.0, -7.58, 6.17], ["Si", 14.05, -5.88, 4.44], ["Si", 1.74, -9.93, -7.94], ["Si", 13.99, -9.98, 4.47], ["Si", 1.75, -14.08, -4.39], ["Si", 1.74, -12.51, -6.19], ["Si", 1.75, -9.95, -4.38], ["Si", 14.02, -9.99, 7.91], ["Si", 1.71, -12.66, -2.52], ["Si", 1.72, -9.97, -0.83], ["Si", 1.76, -16.6, -2.62], ["Si", 1.76, -14.17, 2.65], ["Si", 1.76, -12.7, 0.77], ["Si", 1.74, -9.97, 2.63], ["Si", 1.8, -16.57, 0.84], ["Si", 1.73, -0.83, -0.89], ["Si", 1.77, -12.5, 4.4], ["Si", 3.53, -16.57, -4.38], ["Ti", 1.76, -5.28, 2.65], ["Ti", 3.46, -14.6, -2.65], ["Ti", 3.49, -11.94, -4.38], ["Ti", 3.56, -14.62, 0.93], ["Ti", 3.53, -11.92, -0.88], ["Ti", 3.57, -14.58, 4.41], ["Ti", 3.5, -11.94, 2.63], ["Ti", 3.51, -1.35, 0.89], ["Ti", 3.5, -11.94, 6.13], ["Ti", 5.27, -7.99, -6.14], ["Ti", 5.27, -18.57, -0.82], ["Ti", 5.25, -7.98, -2.67], ["Ti", 5.31, -5.29, -4.37], ["Ti", 5.28, -7.98, 0.9], ["Ti", 5.24, -5.28, -0.88], ["Ti", 5.25, -7.95, 4.4], ["Ti", 5.29, -5.31, 2.62], ["Ti", 7.05, -14.59, -2.62], ["Ti", 6.99, -11.98, -4.39], ["Ti", 7.01, -14.63, 0.87], ["Ti", 7.05, -11.95, -0.86], ["Ti", 7.01, -14.62, 4.44], ["Ti", 7.03, -11.92, 2.6], ["Ti", 7.01, -1.33, 0.89], ["Ti", 7.06, -11.95, 6.2], ["Ti", 8.79, -7.97, -6.21], ["Ti", 8.8, -18.56, -0.88], ["Ti", 8.81, -7.98, -2.61], ["Ti", 8.77, -5.29, -4.38], ["Ti", 8.79, -7.98, 0.88], ["Ti", 8.85, -5.27, -0.89], ["Ti", 8.8, -7.95, 4.43], ["Ti", 8.75, -5.31, 2.66], ["Ti", 10.56, -14.6, -2.61], ["Ti", 10.62, -11.99, -4.42], ["Ti", 10.55, -14.64, 0.89], ["Ti", 10.51, -11.92, -0.87], ["Ti", 10.58, -14.6, 4.4], ["Ti", 10.57, -11.94, 2.67], ["Ti", 10.59, -1.29, 0.85], ["Ti", 10.5, -11.98, 6.16], ["Ti", 12.29, -7.97, -6.13], ["Ti", 12.27, -18.58, -0.86], ["Ti", 12.3, -7.99, -2.63], ["Ti", 12.32, -5.3, -4.43], ["Ti", 12.3, -7.97, 0.86], ["Ti", 12.27, -5.28, -0.85], ["Ti", 12.31, -7.98, 4.38], ["Ti", 12.34, -5.28, 2.63], ["Ti", 14.03, -14.61, -2.57], ["Ti", 14.03, -11.91, -4.42], ["Ti", 14.06, -14.65, 0.88], ["Ti", 14.1, -11.92, -0.87], ["Ti", 14.01, -14.62, 4.4], ["Ti", 14.04, -11.91, 2.65], ["Ti", 14.02, -14.57, 7.92], ["Ti", 14.1, -11.99, 6.16], ["Ti", 1.78, -7.97, -9.65], ["Ti", 0.02, -11.93, 6.17], ["Ti", 1.75, -7.98, -6.16], ["Ti", 1.73, -5.3, -7.94], ["Ti", 1.75, -7.98, -2.62], ["Ti", 1.75, -5.28, -4.44], ["Ti", 1.76, -7.98, 0.88], ["Ti", 1.75, -5.3, -0.83], ["Ti", 1.76, -7.99, 4.39]]}, "run_times": ["relaxations with the learned potential PET-MAD, and not DFT, 4 runs (186 to 198 atoms): 38 to 49 s each on 4 vCPUs (AMD EPYC, Intel Xeon).", "PBEsol relaxation, in VASP, 4 runs (186 to 198 atoms): 1,419 to 1,751 s each on 32 vCPUs (AMD EPYC, Intel Xeon).", "r²SCAN single point with optical matrix elements, in VASP, 6 runs (186 to 198 atoms): 1,564 to 2,190 s each on 32 vCPUs (AMD EPYC, Intel Xeon).", "PBEsol single point with optical matrix elements, in VASP, 6 runs (186 to 198 atoms): 1,064 to 1,810 s each on 32 vCPUs (AMD EPYC, Intel Xeon).", "LDA single point with optical matrix elements, in VASP, 6 runs (186 to 198 atoms): 912 to 2,233 s each on 32 vCPUs (AMD EPYC, Intel Xeon)."]}